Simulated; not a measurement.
{"formula": "EuZnSb2", "space_group": "P4/nmm", "property": "electric field gradients and quadrupole couplings", "method": {"name": "r²SCAN+rVV10", "program": "dft", "known_error": "In our tests on 74 crystals, none a known magnet or with a U, 83 quadrupole couplings lay typically 10% from the measured ones, but small ones can be far off, and in four salts with nearly degenerate d orbitals Fe's Mössbauer splittings were mostly 1.6 to 3 times too large."}, "notes": ["The gradients are for atoms at rest. Vzz is the tensor's principal value of largest size. A coupling is the size of eQVzz/h, for the isotope's tabulated quadrupole moment Q (Stone, IAEA, INDC(NDS)-0833, 2021). A site's number counts its element's sites in the structure's order.", "Spin–orbit coupling is left out, which can move the gradients at and beside Eu and Sb. In our tests it moved some heavy elements' by next to nothing, and Bi's in Bi₂Se₃ by over half.", "We haven't compared a gradient at Eu with measurement, so the known error doesn't cover it.", "The gradients are those of the magnetic state, whose order, uneven filling of the orbitals or slight distortion can give a site a gradient or an asymmetry that the structure's symmetry forbids. Where it makes a site's atoms differ, the largest is given. An NQR line leaves out the hyperfine field of that order, which would split it.", "The remaining notes are on the crystal's structure and ground state.", "r²SCAN can make the volume of a compound of divalent Eu 5% too small."], "caution": "Some of these results are doubtful; see the notes after them.", "structure": {"origin_choice": 2, "cell": {"a": 4.365, "c": 10.754}, "sites": [["Eu", "2c", 0.25, 0.25, 0.2661], ["Zn", "2a", 0.75, 0.25, 0], ["Sb", "2b", 0.75, 0.25, 0.5], ["Sb", "2c", 0.25, 0.25, 0.8443]], "relaxed_in": "r²SCAN+rVV10", "starting_structure": "a calculated one from the Alexandria database"}, "values": {"sites": {"Eu": {"Vzz_1e21_V_per_m2": 2.04, "asymmetry": 0.0, "isotope": "151Eu", "quadrupole_coupling_size_MHz": 44.6, "highest_NQR_line_MHz": 13.4}, "Zn": {"Vzz_1e21_V_per_m2": -1.51, "asymmetry": 0.0, "isotope": "67Zn", "quadrupole_coupling_size_MHz": 4.46, "highest_NQR_line_MHz": 1.34}, "Sb1": {"Vzz_1e21_V_per_m2": -43.6, "asymmetry": 0.0, "Vzz_axis": "along c", "isotope": "121Sb", "quadrupole_coupling_size_MHz": 572, "highest_NQR_line_MHz": 172}, "Sb2": {"Vzz_1e21_V_per_m2": 3.2, "asymmetry": 0.0, "Vzz_axis": "along c", "isotope": "121Sb", "quadrupole_coupling_size_MHz": 42.0, "highest_NQR_line_MHz": 12.6}}}, "ground_state": {"method": "r²SCAN+rVV10", "program": "dft", "energy_above_hull_meV_per_atom": 0, "magnetic_order": "antiferromagnetic"}, "notes_on_the_results": {"notes": ["By Löwdin's projections, Sb1's p orbital along the axis of Vzz holds 1.41 electrons, and the two across it 0.97 each on average; Sb2's p orbital along the axis of Vzz holds 1.39 electrons, and the two across it 1.38 each on average. These counts move charge from anions to cations, so they compare only between sites with like neighbours, and to about 0.03 electron. In our tests such counts followed large changes of a gradient, but not always those of about 10%.", "At Eu and Zn, a coarser mesh of k-points may change the gradient by up to a quarter, or by 0.04 × 10²¹ V/m² where it is small.", "The remaining notes are on the crystal's structure and ground state.", "r²SCAN puts europium's filled 4f states too high, which often closes a gap. In that functional the crystal's electrons nearly fill whole bands, so the real one may well be a semiconductor.", "Spin–orbit coupling takes the ground state's density of states at the Fermi level from 0.34 to 0.43 per eV per atom.", "r²SCAN+rVV10 can choose the wrong magnetic order in a metal."]}, "run_times": {"this_property": ["r²SCAN+rVV10 single point with electric field gradients, 2 runs (16 atoms, spin-polarised): 65 s (256 k-points) and 90 s (484 k-points) on 16 vCPUs (Intel Xeon).", "r²SCAN+rVV10 single point (16 atoms, 256 k-points, spin-polarised): 82 s on 16 vCPUs (Intel Xeon).", "Together these used 63 vCPU-minutes."]}}